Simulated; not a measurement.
{"formula": "Sc4Ni2PtZn", "space_group": "R-3m", "property": "magnetic moments under pressure", "method": {"name": "r²SCAN, from cells of slightly less and more volume with the shape and atoms relaxed, at 0 K", "program": "dft", "known_error": "In our tests of r²SCAN on three strongly magnetic metals, the net moment's fall with pressure was within 12% of the measured one in two of them, but three times too small in YFe₂, and in 29 crystals whose d ln m/d ln V was 1 or more, another meta-GGA found no magnetic order in half, and typically differed by a factor of two in the rest."}, "notes": ["The values leave out spin–orbit coupling."], "caution": "The crystal's structure or ground state is in some doubt; see the notes after the results.", "structure": {"cell": {"a": 4.561, "c": 22.434}, "sites": [["Sc", "6c", 0, 0, 0.1241], ["Sc", "6c", 0, 0, 0.3743], ["Ni", "6c", 0, 0, 0.2477], ["Pt", "3a", 0, 0, 0], ["Zn", "3b", 0, 0, 0.5]], "relaxed_in": "r²SCAN", "starting_structure": "a calculated one from the Alexandria database"}, "values": {"log_moment_slope_with_log_volume": 5.63, "hydrostatic_bulk_modulus_GPa": 112}, "ground_state": {"method": "r²SCAN", "program": "dft", "energy_above_hull_meV_per_atom": 36, "magnetic_order": "antiferromagnetic"}, "notes_on_the_results": {"notes": ["With 2% less and more volume (steps of 0.02 in ln V), and the shape and atoms relaxed, in the same magnetic order, the pressure changes by +2.33 and −2.15 GPa, which is a bulk modulus of 112 GPa. Each 1% of volume changes a by 0.33% and c by 0.34%.", "The integral of the spin density's size, which is 0.18 μB per atom, changes by −11.58% when squeezed and by +10.95% when stretched, so d ln m/d ln V is 5.63.", "The remaining notes are on the crystal's structure and ground state.", "DFT often gives a metal weak moments that the real one lacks, so this one's may not be real."]}, "run_times": {"this_property": ["r²SCAN relaxation in a fixed cell, 5 runs (8 atoms, 864 k-points, spin-polarised): from 27 s (1 step) to 86 s (4 steps) on 16 vCPUs, summing to 4.0 min."]}}